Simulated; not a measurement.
{"formula": "AlGeP", "space_group": "P3m1", "property": "surface energy and band edges", "of": {"face": "(0 1 -1 1)", "terminations": ["Al2Ge, with GeP2 at 0.80 Å beneath it as cut", "GeP2, with Al2Ge at 0.80 Å beneath it as cut"]}, "method": {"name": "r²SCAN on a slab", "program": "dft"}, "notes": ["The cut breaks 5.0 Al–P (2.39 to 2.40 Å) and 2.5 Ge–Ge (2.42 Å) bonds per nm², for the two new faces together.", "The slab's two sides differ, so its energy and stress are their means, and any pair of numbers is in the order of the terminations.", "The slab is bare and stoichiometric. A learned potential (PET-OMat) chose its cut."], "caution": "Some of these results are doubtful; see the notes after them.", "structure": {"cell": {"a": 3.92, "c": 9.641}, "sites": [["Al", "1a", 0, 0, 0], ["Al", "1b", "1/3", "2/3", 0.3268], ["Ge", "1a", 0, 0, 0.7411], ["Ge", "1c", "2/3", "1/3", 0.6521], ["P", "1b", "1/3", "2/3", 0.0816], ["P", "1c", "2/3", "1/3", 0.4067]], "relaxed_in": "r²SCAN", "starting_structure": "a calculated one from the Alexandria database", "slab": {"atoms": 42, "thickness_A": 22.4, "surface_cell": {"a": 3.92, "b": 10.41, "gamma": 100.9}}}, "values": {"mean_surface_energy_J_per_m2": null, "ionisation_energy_eV": null, "electron_affinity_eV": null}, "ground_state": {"method": "r²SCAN", "program": "dft", "energy_above_hull_meV_per_atom": 63, "magnetic_order": "none"}, "notes_on_the_results": {"notes": ["As cut, the slab has an electric field inside, from a polar cut or from charge that passes between its sides, and it wasn't relaxed. Another termination of this face needn't have one. Such a field tilts a slab's levels, and makes its energy depend on its thickness. So its figures are unreliable, and none is given as a value.", "The remaining notes are on the crystal's structure and ground state.", "At its size, the gap in r²SCAN is typically 20 to 40% too narrow, by our tests, and can be under half the real one."], "on_the_method": {"known_error": "None applies, since it gives no value."}}, "run_times": {"this_property": ["The learned potential PET-OMat, first guess at the structure, which DFT may not use (6 atoms): 6 s on 4 vCPUs (AMD EPYC).", "The learned potential PET-OMat, screening and relaxations of candidate slabs, 6 runs (at most 128 atoms): from 29 s (1 face) to 4.8 min (14 faces) on 16 vCPUs, summing to 9.7 min.", "r²SCAN relaxation in a fixed cell, 8 runs (cell with vacuum): from 23 s (36 atoms, 6 k-points, 6 steps) to 4.7 min (84 atoms, 20 k-points, 8 steps) on 16 vCPUs (AMD EPYC), summing to 15 min.", "r²SCAN single point, 23 runs: from 14 s (18 atoms, 196 k-points, cell with vacuum) to 4.0 min (84 atoms, 42 k-points, cell with vacuum) on 16 vCPUs (AMD EPYC), summing to 34 min.", "r²SCAN single point, 8 runs: from 6 s (6 atoms, 108 k-points) to 63 s (6 atoms, 1,764 k-points) on 4 vCPUs (AMD EPYC), summing to 2.6 min.", "r²SCAN single point (6 atoms, 270 k-points): 20 s on 4 vCPUs (Intel Xeon 6975P-C).", "r²SCAN single point with band energies, 2 runs (bands at 17 k-points, cell with vacuum): 65 s (54 atoms, 15 k-points) and 4.6 min (84 atoms, 42 k-points) on 16 vCPUs (AMD EPYC).", "r²SCAN single point with band energies, 2 runs (6 atoms, bands at 1 k-point): 5 s (81 k-points) and 6 s (144 k-points) on 4 vCPUs (AMD EPYC).", "HSE06 single point, 4 runs: from 9 s (6 atoms, 144 k-points) to 3.1 min (60 atoms, 6 k-points, cell with vacuum) on 16 vCPUs (AMD EPYC), summing to 7.5 min.", "Together these used 20 vCPU-hours.", "These runs were for 8 cuts of its faces together."]}}